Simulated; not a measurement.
{"formula": "NaH3Se2O6", "space_group": "P2_1/c", "property": "relaxed structure and ground state", "method": {"name": "revPBE+D3", "program": "dft", "in_general": "The crystal is relaxed with density functional theory in a plane-wave PAW code, using revPBE+D3, with spin. That is revPBE, a GGA functional, with the D3(BJ) correction for dispersion forces. DFT starts from a learned potential's guess (PET-MAD or PET-OMat) where that lies near the starting structure, and from the starting structure too where the guess goes far. A few collinear magnetic orders are tried wherever a moment survives, and the relaxation keeps the starting symmetry unless such an order lowers it. All this is at 0 K, for perfectly ordered crystals, without zero-point energy, spin–orbit coupling or a Hubbard U.", "caveats": ["In the real crystal, each H lies in one of two places at random. Here a third of them lie midway between those places, and the rest in one of them."]}, "structure": {"cell": {"a": 5.801, "b": 4.788, "c": 11.693, "beta": 118.37}, "sites": [["Na", "2a", 0, 0, 0], ["H", "2b", 0.5, 0, 0], ["H", "4e", 0.2757, 0.0394, 0.6696], ["Se", "4e", 0.3269, 0.6099, 0.832], ["O", "4e", 0.1358, 0.707, 0.196], ["O", "4e", 0.3397, 0.6874, 0.4581], ["O", "4e", 0.3516, 0.2101, 0.6458]], "relaxed_in": "revPBE+D3", "starting_structure": "a calculated one from the Materials Cloud three-dimensional crystals database, as copied in the data set Massive Atomic Diversity", "before_relaxation": {"space_group": "P2_1/c", "cell": {"a": 5.742, "b": 4.739, "c": 11.572, "beta": 118.09}, "sites": [["Na", "2a", 0, 0, 0], ["H", "2b", 0.5, 0, 0], ["H", "4e", 0.2693, 0.029, 0.672], ["Se", "4e", 0.331, 0.6072, 0.8315], ["O", "4e", 0.1386, 0.7033, 0.1956], ["O", "4e", 0.3416, 0.6914, 0.4582], ["O", "4e", 0.3522, 0.2077, 0.6484]]}}, "values": {"volume_Å3_per_atom": 11.91, "density_g_per_cm3": 3.25, "formation_energy_eV_per_atom": -1.008, "band_gap_eV": 4.2, "least_direct_gap_eV": 4.37, "magnetic_order": "none"}, "notes_on_the_results": {"notes": ["Relaxed NaH₃Se₂O₆: space group P2_1/c, 24 atoms in the primitive cell, 11.91 Å³ per atom, 3.25 g/cm³", "Neighbours: Na has 6 O (2 at 2.39, 2 at 2.42 and 2 at 2.47 Å) [NaO₆ octahedron, angles 82 to 98°]. H1 has 2 O at 1.22 Å (180° apart). H2 has 1 O at 1.03 Å, and faces 1 O at 1.54 Å (O–H···O 175°). Se has 3 O (1 at 1.69, 1 at 1.74 and 1 at 1.82 Å) [SeO₃ trigonal pyramid]. O1 has 1 H at 1.54 Å on another atom, 1 Se at 1.69 Å and 1 Na at 2.47 Å. O2 has 1 H at 1.22 Å, 1 Se at 1.74 Å and 1 Na at 2.42 Å. O3 has 1 H at 1.03 Å, 1 Se at 1.82 Å and 1 Na at 2.39 Å.", "Formation energy: −1.008 eV per atom, from bcc Na (space group Im-3m), H₂ molecules, trigonal Se (space group P3_121) and O₂ molecules.", "Magnetism: no moments survive from a start with parallel spins.", "Band gap (revPBE+D3): 4.20 eV, indirect, from Γ to a point near k = (0.5, 0.13, 0). The least direct gap is 4.37 eV, at a point near k = (0.5, 0.19, 0). Here k is in the reciprocal axes of the conventional cell."]}, "run_times": {"this_calculation": ["The learned potential PET-MAD, first guess at the structure, which DFT may not use (24 atoms): 14 s on 4 vCPUs (AMD EPYC).", "revPBE+D3 single point, 2 runs (24 atoms): 13 s (36 k-points, spin-polarised) and 15 s (128 k-points) on 4 vCPUs (AMD EPYC).", "revPBE+D3 relaxation (24 atoms, 36 k-points, 10 steps): 11 s on 16 vCPUs (Intel Xeon).", "revPBE+D3 single point with band energies, 2 runs (24 atoms, 36 k-points): 5 s (bands at 51 k-points) and 6 s (bands at 92 k-points) on 16 vCPUs (AMD EPYC).", "revPBE+D3 single point with band energies (24 atoms, 36 k-points, bands at 9 k-points): 7 s on 4 vCPUs (AMD EPYC).", "s-dftd3, D3 dispersion energies at several volumes (24 atoms): 1 s on 4 vCPUs (AMD EPYC).", "Together these used 9.2 vCPU-minutes."]}}